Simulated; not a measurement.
{"material": "amorphous La₄₂Ta₃₁Ge₂₇ oxide", "family": "optical oxide films and glasses", "design": {"base": "La", "second": "Ge", "second_percent": 27, "third": "Ta", "third_percent": 31, "fourth": null, "fourth_percent": 0}, "nominal_atomic_percent": {"Ge": 9.17, "La": 14.26, "O": 66.04, "Ta": 10.53}, "method": "One cell of this glass, which learned potentials quenched from the melt and DFT then relaxed. One cell's values scatter about the glass's. Springs kept the hot anions from pairing. So fast a quench leaves more disorder than a real glass has, and the composition may really crystallise or unmix. VASP then calculated the cells in r²SCAN+rVV10 at one k-point, without spin. A cell counts as relaxed if no force is over 0.15 eV/Å. A learned potential proposes how the ions follow a strain or a field, and directions in which it slides are pinned. That can leave one cell's modulus a fifth too high. The moduli are Voigt's averages, an upper bound. Neighbours are counted within 1.32 times the cation's usual distance to its three nearest anions, and their means are over the cations. The mean bond length averages each kind of bond's median. The formation energy is from the elements' crystals and molecules, whose runs had their own cutoff and k-meshes, with no correction. The electrons' responses are plain r²SCAN's. The spectrum is of independent electrons on a finer mesh, with the empty bands raised by HSE06's shift. Tauc's line is fitted where α is 30,000 to 200,000 per cm, and no gap is given where it ends well below the cells' lowest transitions. The index is at 633 nm, from ε∞ in a finite field, with that spectrum's dispersion.", "check_against_measurements": {"summary": "Against measurements on dense films and bulk glasses of oxides and oxynitrides, this method's mean error, and its root-mean-square error in a change, were: density 1% low and 5% (45 cases); Young's modulus 18% low and 21% (29 cases); index 1% high and 3% (34 cases); dielectric constant κ 3% low and 37% (76 cases); Tauc gap 13% low and 23% (31 cases, and 1 with no value). Over amorphous materials of all sorts, they were 1% high and 2% for 50 bond lengths, and 1% high and 13% for 53 coordination numbers. No formation energy or thermal conductivity was compared.", "properties": {"density": {"bar": "met", "least_change_taken_as_resolved": "12%"}, "Young's modulus": {"bar": "missed, with an error in a change of 21% (23% among films), against a bar of 11% and 64% for predicting no change", "least_change_taken_as_resolved": "26%"}, "refractive index": {"bar": "missed, with an error in a change of 4.1% among films, against a bar of 3.5% and 19% for predicting no change", "least_change_taken_as_resolved": "7%"}, "dielectric constant κ": {"bar": "missed, with an error in a change of 37% (45% among films), against a bar of 15% and 90% for predicting no change", "least_change_taken_as_resolved": "57%"}, "Tauc gap": {"bar": "missed, with an error in a change of 23%, against a bar of 9% and 39% for predicting no change", "least_change_taken_as_resolved": "26%"}, "mean bond length": {"bar": "missed, with an error in a change of 2.7% among films, against a bar of 2% and 22% for predicting no change", "least_change_taken_as_resolved": "4%"}, "mean coordination number": {"bar": "missed, with an error in a change of 13% (15% among films), against a bar of 10% and 69% for predicting no change", "least_change_taken_as_resolved": "17%"}}}, "known_limit": "In the comparison with measurements, five of nine films with much La or Zr had a calculated κ of 1.6 to 1.8 times the measured one, though two of LaLuO₃ had a third too little. So a rise in κ that comes from adding either may not be real.", "atoms_in_the_cell": {"Ge": 9, "La": 15, "O": 68, "Ta": 11}, "density_g_per_cm3": 6.656, "youngs_modulus_gpa": 105.291, "mean_coordination": 6.286, "mean_bond_length_angstrom": 2.221, "formation_energy_ev_per_atom": -3.068, "static_dielectric_constant": 18.996, "refractive_index": 2.03, "tauc_gap_ev": 5.026, "bulk_modulus_gpa": 100.455, "shear_modulus_gpa": 39.723, "electronic_dielectric_constant": 3.99, "hse06_gap_between_levels_at_gamma_ev": 4.765, "failures": [], "structure_from_the_learned_potential": {"cubic_cell_side_angstrom": 11.404, "positions_angstrom": {"Ge": [[11.122, 3.337, 0.065], [2.787, 8.576, 2.548], [6.209, 5.625, 1.92], [0.728, 1.282, 9.553], [4.562, 3.055, 2.874], [3.362, 6.846, 5.472], [5.808, 8.071, 3.911], [6.446, 8.653, 7.905], [0.065, 0.492, 4.865]], "La": [[9.739, 0.765, 2.277], [2.15, 5.292, 2.324], [4.152, 0.144, 8.903], [8.113, 10.286, 5.366], [10.218, 4.619, 8.595], [7.238, 2.386, 0.248], [3.682, 6.026, 8.982], [9.491, 10.115, 10.228], [2.519, 2.901, 6.571], [5.682, 10.619, 1.542], [7.253, 5.728, 5.974], [2.295, 1.092, 1.778], [1.389, 9.201, 7.421], [9.81, 5.261, 2.34], [7.41, 6.715, 10.432]], "O": [[1.145, 8.993, 3.182], [7.489, 4.483, 1.565], [5.578, 9.442, 5.108], [2.696, 7.546, 1.142], [8.937, 7.109, 1.011], [3.828, 0.009, 3.786], [9.959, 3.069, 3.456], [1.29, 5.944, 9.902], [3.062, 7.496, 7.058], [4.392, 10.438, 10.946], [0.984, 3.379, 1.242], [0.408, 2.066, 5.577], [1.236, 0.748, 11.129], [6.052, 4.043, 6.879], [3.963, 3.658, 8.334], [0.28, 6.288, 1.329], [9.941, 7.132, 9.808], [2.351, 10.056, 9.358], [6.729, 6.483, 3.424], [8.579, 11.219, 7.464], [7.502, 9.276, 0.592], [9.675, 2.604, 7.326], [7.931, 8.675, 8.985], [6.776, 1.736, 7.631], [7.972, 2.982, 5.296], [9.956, 7.458, 3.33], [2.855, 10.079, 1.488], [9.907, 4.866, 5.634], [1.938, 1.292, 8.297], [9.697, 0.86, 4.883], [0.58, 0.567, 3.212], [8.064, 0.613, 10.116], [5.416, 1.981, 10.005], [5.693, 10.186, 7.719], [2.535, 5.284, 5.606], [3.753, 7.857, 10.22], [0.839, 7.551, 5.413], [4.651, 8.712, 2.738], [9.768, 2.329, 0.529], [5.756, 7.149, 8.402], [4.686, 4.712, 2.175], [0.296, 10.326, 5.537], [7.544, 8.176, 6.553], [0.311, 3.014, 9.823], [4.9, 1.84, 1.678], [0.706, 4.311, 7.061], [10.96, 6.621, 7.366], [5.913, 6.77, 0.707], [2.866, 3.014, 3.26], [2.922, 7.189, 3.798], [5.436, 3.245, 4.367], [10.291, 4.867, 11.116], [10.562, 9.214, 8.331], [0.82, 8.591, 10.898], [9.996, 9.896, 1.09], [7.539, 0.646, 1.734], [8.439, 6.093, 7.914], [7.903, 3.222, 9.332], [9.702, 9.958, 3.572], [6.437, 0.566, 4.993], [3.125, 10.529, 6.487], [0.403, 5.199, 3.943], [10.528, 0.67, 9.147], [5.133, 6.898, 5.245], [7.255, 9.026, 3.267], [4.47, 1.439, 6.354], [5.824, 4.88, 9.884], [9.835, 8.454, 5.875]], "Ta": [[11.047, 8.688, 4.264], [0.427, 5.678, 5.765], [0.091, 6.855, 10.931], [5.845, 3.368, 8.814], [4.536, 11.039, 5.402], [9.902, 2.926, 5.315], [6.269, 2.276, 5.811], [8.613, 1.354, 8.459], [9.455, 7.837, 7.674], [8.753, 8.744, 1.91], [2.812, 9.18, 11.019]]}}, "structure_relaxed_by_dft": {"cubic_cell_side_angstrom": 11.321, "positions_angstrom": {"Ge": [[11.175, 3.054, 0.08], [2.753, 8.534, 2.436], [5.98, 5.607, 1.67], [0.821, 1.14, 9.536], [4.566, 2.948, 2.879], [3.402, 6.733, 5.408], [5.705, 8.022, 3.808], [6.453, 8.715, 7.983], [0.074, 0.27, 4.887]], "La": [[9.576, 0.809, 2.367], [2.156, 5.206, 2.379], [4.145, 0.219, 8.849], [8.052, 10.128, 5.394], [10.077, 4.489, 8.604], [7.226, 2.446, 0.141], [3.859, 6.177, 9.551], [9.722, 9.98, 10.127], [2.601, 2.934, 6.554], [5.627, 10.56, 1.408], [7.399, 5.649, 5.688], [2.189, 1.154, 1.984], [1.537, 8.946, 7.456], [9.813, 5.034, 2.21], [7.468, 6.766, 10.465]], "O": [[1.057, 8.721, 3.021], [7.414, 4.677, 1.251], [5.327, 9.284, 5.076], [2.711, 7.686, 0.855], [9.226, 7.172, 0.804], [3.636, 0.009, 3.908], [10.234, 2.965, 3.535], [1.397, 5.992, 9.963], [3.238, 7.384, 6.99], [4.195, 10.308, 10.8], [1.045, 3.447, 1.324], [0.638, 1.742, 5.628], [0.611, 1.2, 0.049], [6.106, 4.02, 6.675], [4.036, 4.006, 8.29], [0.38, 6.264, 1.398], [9.87, 6.91, 9.608], [1.679, 10.725, 9.734], [6.611, 6.544, 3.047], [8.508, 11.008, 7.471], [7.285, 8.894, 0.679], [9.662, 2.49, 7.297], [8.026, 8.649, 8.947], [6.846, 1.763, 7.547], [8.133, 2.874, 5.229], [9.743, 7.33, 3.253], [2.655, 10.14, 1.504], [9.741, 4.877, 5.438], [2.171, 1.582, 8.464], [9.682, 0.813, 4.969], [0.506, 0.348, 3.206], [8.172, 0.561, 10.144], [5.396, 2.034, 9.794], [5.72, 10.234, 7.617], [2.421, 5.23, 5.555], [2.905, 8.33, 9.457], [0.91, 7.502, 5.426], [4.593, 8.706, 2.586], [9.599, 2.58, 0.791], [5.649, 7.5, 8.907], [4.597, 4.54, 2.023], [0.274, 10.002, 5.527], [7.387, 8.076, 6.594], [0.252, 2.937, 9.66], [4.693, 1.712, 1.653], [0.395, 3.926, 6.571], [10.924, 6.4, 7.319], [5.379, 6.557, 0.361], [2.927, 2.986, 3.497], [2.974, 7.139, 3.703], [5.736, 3.189, 4.123], [10.401, 4.779, 11.065], [10.61, 9.004, 8.165], [0.492, 8.608, 10.893], [9.721, 9.978, 1.142], [7.391, 0.686, 1.691], [8.297, 5.962, 7.794], [8.012, 3.121, 9.273], [9.649, 9.817, 3.61], [6.386, 0.461, 4.966], [3.109, 10.563, 6.692], [0.333, 5.335, 3.815], [10.567, 0.564, 8.947], [5.166, 6.685, 5.049], [7.199, 8.987, 3.335], [4.524, 1.529, 6.308], [6.09, 4.842, 9.781], [9.661, 8.067, 5.764]], "Ta": [[10.954, 8.485, 4.225], [0.363, 5.629, 5.657], [0.016, 6.71, 10.929], [5.852, 3.449, 8.604], [4.484, 10.97, 5.458], [10.168, 2.877, 5.414], [6.437, 2.247, 5.686], [8.627, 1.26, 8.43], [9.384, 7.656, 7.635], [8.702, 8.632, 1.946], [2.418, 9.342, 10.933]]}}, "run_times": ["melt and quench on the learned potential PET-MAD-S 1.6 (with VASP's single points, to correct its pressure), 6 runs (97 to 103 atoms): 7,733 to 12,405 s each on 4 vCPUs (AMD EPYC).", "r²SCAN+rVV10 relaxation in VASP, 6 runs (97 to 103 atoms): 674 to 10,250 s each on 16 vCPUs (AMD EPYC, Intel Xeon).", "r²SCAN response to a field in VASP, 4 runs (97 to 103 atoms): 2,422 to 4,759 s each on 16 vCPUs (AMD EPYC, Intel Xeon).", "r²SCAN+rVV10 force constants in VASP, 4 runs (97 to 103 atoms): 1,646 to 2,593 s each on 16 vCPUs (AMD EPYC, Intel Xeon).", "r²SCAN+rVV10 elastic constants in VASP, 6 runs (97 to 103 atoms): 2,486 to 6,959 s each on 16 vCPUs (AMD EPYC, Intel Xeon).", "HSE06 levels in VASP, 4 runs (97 to 103 atoms): 419 to 588 s each on 16 vCPUs (AMD EPYC, Intel Xeon).", "r²SCAN optical spectrum in VASP, 4 runs (97 to 103 atoms): 819 to 1,681 s each on 16 vCPUs (AMD EPYC, Intel Xeon)."]}